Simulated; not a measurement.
{"molecule": "HfCp2Me2", "what": "How bis(cyclopentadienyl)dimethylhafnium ionises, takes up an electron and breaks into ions, in the gas", "formula": "C12H16Hf", "ligands": {"Cp": "cyclopentadienyl", "Me": "methyl"}, "about": "Each species is calculated as one molecule in vacuum, in its lowest form found. Molecules are chosen to fill series, and some have never been made.", "series": ["The ions of MCp2Me2, in the gas", "The ions of HfCp2X2, in the gas", "The ions of HfCpₙMe2, in the gas", "The ions of HfCp₄₋ₙMeₙ, in the gas", "The ions of HfCp2Meₙ, in the gas", "Ions by the loss of Cp from MCp2Me2, in the gas", "Ions by the loss of Cp from HfCp2X2, in the gas", "Ions by the loss of Cp from HfCp2Meₙ, in the gas", "Ions by the loss of Me from MCp2Me2, in the gas", "Ions by the loss of X from HfCp2X2, in the gas", "Ions by the loss of Me from HfCpₙMe2, in the gas", "Ions by the loss of Me from HfCp₄₋ₙMeₙ, in the gas"], "method": {"program": "PySCF 2.15.1, with density fitting. Our own code converges most of its orbitals, by direct minimisation, moves the atoms, and does some of its sums in a faster order.", "structures": "Relaxed in ωB97X-D3(BJ) and def2-TZVP (def2-SVP on C and H past 12 atoms), with core potentials beyond Kr, and with diffuse s and p functions for an anion. Differences of its forces gave the harmonic vibrations. Hirshfeld's charges and spins rest on spherical, spin-restricted Hartree–Fock atoms in their ground configurations, with fractional fillings.", "search": "A neutral's shapes, conformers and spins were searched with the learned potential OrbMol-v2, and then with DFT. Each ion was relaxed in its likely spins, first in def2-SVP, from the neutral's structure, from forms that the potential proposed and, with up to 8 atoms, from stretched and bent ones. It's the lowest form that any start reached, even if its bonds changed. Other isomers weren't searched for, and may lie lower.", "energies": "Differences of single points on those structures, with all electrons and scalar relativity (X2C), in x2c-TZVPPall with diffuse s, p and d functions (on H, x2c-TZVPall with a diffuse s). Each electronic state is the lowest found in ωB97X-D3(BJ), and the other methods start from it. Open shells are unrestricted, and so is a singlet where that was found to lower it. The main method is ωB97M-V, whose VV10 term is added after convergence, and B2GP-PLYP is a double hybrid. Each species has the spin that is lowest in ωB97M-V, unless all three other functionals put another lower. PBE0, and r²SCAN more so, tend to spread a hole or an extra electron too widely, which makes such ions too stable. An anion counts only if it holds its electron, in ωB97M-V and at its own structure, since the energy of one that doesn't depends on the basis.", "shared_terms": "Every method's value includes the same spin–orbit shift, from two-component X2C with Boettger's screening, in a split-valence basis, with 30% exact and 70% non-collinear Slater exchange, whose spin part is scaled where a transition metal's spin would otherwise change. In tests that scaling itself lowered a state by up to 0.14 eV (2% of an ionisation energy), and which states had it isn't recorded. The shift can also miss much of a degenerate level's lowering, which matters most in small radicals of heavy metals. Adiabatic values and thresholds are for 0 K, with the same unscaled zero-point energies. Vertical ones have none. An affinity is positive where the anion lies below the neutral.", "neutrals_whose_search_was_refined_in_PBE0-D3(BJ)_in_dft": ["HfCp2Me2", "HfCpMe2", "Cp", "HfCp2Me", "CH3"]}, "checks_against_measurements": ["On 24 measured vertical ionisation energies of transition metals' compounds (d⁰ and d¹⁰ halides and oxides, metallocenes and two carbonyls), ωB97M-V is off by a mean of 0.22 eV (2.3%), which passes the limit of 5% that was set beforehand, as do its trends. It had no case like this one, so this counts as unchecked.", "On 23 measured adiabatic ionisation energies of transition metals' compounds (small oxides, carbonyls, Cp compounds and three monofluorides), ωB97M-V is off by a mean of 0.22 eV (2.9%), which passes the limit of 5% that was set beforehand, as do its trends. It had no case like this one, so this counts as unchecked.", "On 36 measured adiabatic electron affinities of transition metals' compounds (mostly oxides and carbonyls, with only two halides), ωB97M-V is off by a mean of 0.20 eV (9.8%), which passes the limit of 12% that was set beforehand, as do its trends. It had no case like this one, so this counts as unchecked.", "On 14 measured vertical detachment energies (two thirds of them of metal halides' closed-shell anions), ωB97M-V is off by a mean of 0.13 eV (2.7%), but that is too few to judge. It gave no value for 1 more. Its mean signed error is -2.0%, and its largest is 0.22 eV. Its differences between related molecules are 17% off, and 5 of the 5 that are clearly not zero have the right sign. The other methods' mean errors are PBE0-D3(BJ) 11.1% on 14, r²SCAN-D4 15.0% on 14, B2GP-PLYP-D3(BJ) 5.4% on 14, CCSD(T) 1.2% on 14.", "On 16 measured thresholds of dissociative ionisation (of halomethanes, three hydrides and three carbonyls), ωB97M-V is off by a mean of 0.25 eV (2.1%), which passes the limit of 3% that was set beforehand, as do its trends. It had no case like this one, so this counts as unchecked.", "Vertical affinities and the other thresholds have no check of their own."], "check_of_the_search": "120 of these molecules, of up to 25 atoms, were drawn at random and calculated again from other starts, with twice the search. Of 63 main-group ones, 59 kept their ionisation energies and adiabatic affinity within 0.05 eV (about 0.5% of an ionisation energy), and in 1 a value changed by over 0.2 eV or only one search found the ion. Of 57 with a transition metal, 54 kept their ionisation energies and adiabatic affinity within 0.05 eV (about 0.5% of an ionisation energy), and in none a value changed by over 0.2 eV or only one search found the ion.", "check_in_a_second_code": "Psi4 1.11 repeated ωB97M-V's single points for 56 small molecules drawn at random, from its own first guess and with no search for the electronic state. Of 99 adiabatic ionisation energies and affinities, 88 agree within 0.02 eV (about 0.2% of an ionisation energy, or 1% of an affinity), and 9 differ by over 0.1 eV. In 8 of those Psi4's total energies are the higher, as they would be if it stopped in a higher state. The median difference is 0.3 meV. ", "doubts": ["Some of these results are doubtful; see the notes after them."], "ionisation": {"vertical_ionisation_energy": {"eV": {"ωB97M-V": 8.58, "PBE0-D3(BJ)": 8.24, "r²SCAN-D4": 8.04, "B2GP-PLYP-D3(BJ)": 8.4}, "agreement": "They agree on its sign, and span 0.54 eV (6% of ωB97M-V's).", "of_which_eV": {"spin–orbit": -0.04}}, "adiabatic_ionisation_energy": {"eV": {"ωB97M-V": 7.84, "PBE0-D3(BJ)": 7.69, "r²SCAN-D4": 7.66, "B2GP-PLYP-D3(BJ)": 7.78}, "agreement": "They agree on its sign, and span 0.18 eV (2% of ωB97M-V's).", "of_which_eV": {"zero-point": -0.04, "spin–orbit": -0.01}}, "the_ion's_relaxation_from_the_neutral's_structure_in_ωB97M-V_eV": -0.74, "the_orbital_that_is_emptied_in_ωB97M-V": {"percent_on": {"C 2p": 87, "Hf 5d": 9}, "rms_radius_Å": 2.6, "without_that_electron_it_is_a": "doublet"}}, "attachment": {"adiabatic_electron_affinity": {"eV": {"ωB97M-V": -0.14, "PBE0-D3(BJ)": -0.06, "r²SCAN-D4": 0.0, "B2GP-PLYP-D3(BJ)": -0.13}, "agreement": "They leave its sign open, as one is within 0.05 eV of zero, and span 0.14 eV (100% of ωB97M-V's).", "of_which_eV": {"zero-point": 0.13, "spin–orbit": 0.0}}, "anion's_vertical_detachment_energy": {"eV": {"ωB97M-V": 0.13, "PBE0-D3(BJ)": 0.21, "r²SCAN-D4": 0.27, "B2GP-PLYP-D3(BJ)": 0.13}, "agreement": "They agree on its sign, and span 0.14 eV (108% of ωB97M-V's).", "of_which_eV": {"spin–orbit": 0.0}}, "the_extra_electron's_orbital_in_the_relaxed_anion_in_ωB97M-V": {"percent_on": {"Hf 5d": 52, "C 2p": 34, "H 1s": 4, "beyond the free atoms' filled and partly filled shells": 7}, "rms_radius_Å": 2.2, "without_that_electron_it_is_a": "singlet"}, "notes": ["At the neutral's structure, HfCp2Me2⁻ isn't bound in these calculations, so no vertical affinity is given.", "In ωB97M-V the anion lies above the neutral and a free electron, so it's at best metastable."]}, "breaking": {"a_threshold_is": "The least energy that an electron has to bring, for two parts at rest in their lowest forms. An ion can appear later than that, since no barrier or rate of breaking is calculated, and attachment happens only at the molecule's resonances, which aren't calculated either. A negative threshold means that the step gives out energy. To break a bond into neutrals or an ion pair, an electron usually has to excite the molecule first, which can take several eV more than the energy given. Only the breaks that are listed were calculated, and another, such as one within a ligand or the loss of H2 or HX, may need less.", "breaks": [{"parts": [{"species": "HfCpMe2", "name": "(cyclopentadienyl)dimethylhafnium", "spins": {"HfCpMe2": "doublet", "HfCpMe2⁺": "singlet", "HfCpMe2⁻": "singlet"}, "in_ωB97M-V_eV": {"adiabatic ionisation energy": 5.93, "adiabatic electron affinity": 0.25}}, {"species": "Cp", "name": "cyclopentadienyl radical", "spins": {"Cp": "doublet", "Cp⁺": "triplet", "Cp⁻": "singlet"}, "in_ωB97M-V_eV": {"adiabatic ionisation energy": 8.32, "adiabatic electron affinity": 1.78}}], "thresholds": [{"bond dissociation energy at 0 K": "HfCp2Me2 → HfCpMe2 + Cp", "eV": {"ωB97M-V": 4.53, "PBE0-D3(BJ)": 4.36, "r²SCAN-D4": 4.26, "B2GP-PLYP-D3(BJ)": 4.68}, "agreement": "They agree on its sign, and span 0.42 eV (9% of ωB97M-V's).", "of_which_eV": {"zero-point": -0.3, "spin–orbit": 0.02}}, {"dissociative ionisation": "e⁻ + HfCp2Me2 → HfCpMe2⁺ + Cp + 2 e⁻", "eV": {"ωB97M-V": 10.46, "PBE0-D3(BJ)": 10.25, "r²SCAN-D4": 10.22, "B2GP-PLYP-D3(BJ)": 10.61}, "agreement": "They agree on its sign, and span 0.39 eV (4% of ωB97M-V's).", "of_which_eV": {"zero-point": -0.24, "spin–orbit": 0.01}, "dissociation_energy_of_HfCp2Me2⁺_into_these_in_ωB97M-V_eV": 2.63}, {"dissociative ionisation": "e⁻ + HfCp2Me2 → HfCpMe2 + Cp⁺ + 2 e⁻", "eV": {"ωB97M-V": 12.85, "PBE0-D3(BJ)": 12.6, "r²SCAN-D4": 12.45, "B2GP-PLYP-D3(BJ)": 12.87}, "agreement": "They agree on its sign, and span 0.42 eV (3% of ωB97M-V's).", "of_which_eV": {"zero-point": -0.22, "spin–orbit": 0.02}, "dissociation_energy_of_HfCp2Me2⁺_into_these_in_ωB97M-V_eV": 5.01}, {"dissociative attachment": "e⁻ + HfCp2Me2 → HfCpMe2⁻ + Cp", "eV": {"ωB97M-V": 4.28, "PBE0-D3(BJ)": 4.11, "r²SCAN-D4": 4.01, "B2GP-PLYP-D3(BJ)": 4.3}, "agreement": "They agree on its sign, and span 0.29 eV (7% of ωB97M-V's).", "of_which_eV": {"zero-point": -0.37, "spin–orbit": 0.01}, "dissociation_energy_of_HfCp2Me2⁻_into_these_in_ωB97M-V_eV": 4.15}, {"dissociative attachment": "e⁻ + HfCp2Me2 → HfCpMe2 + Cp⁻", "eV": {"ωB97M-V": 2.75, "PBE0-D3(BJ)": 2.63, "r²SCAN-D4": 2.57, "B2GP-PLYP-D3(BJ)": 2.85}, "agreement": "They agree on its sign, and span 0.28 eV (10% of ωB97M-V's).", "of_which_eV": {"zero-point": -0.3, "spin–orbit": 0.02}, "dissociation_energy_of_HfCp2Me2⁻_into_these_in_ωB97M-V_eV": 2.61}, {"ion pair": "e⁻ + HfCp2Me2 → HfCpMe2⁺ + Cp⁻ + e⁻", "eV": {"ωB97M-V": 8.68, "PBE0-D3(BJ)": 8.52, "r²SCAN-D4": 8.53, "B2GP-PLYP-D3(BJ)": 8.77}, "agreement": "They agree on its sign, and span 0.25 eV (3% of ωB97M-V's).", "of_which_eV": {"zero-point": -0.24, "spin–orbit": 0.01}}]}, {"parts": [{"species": "HfCp2Me", "name": "bis(cyclopentadienyl)(methyl)hafnium", "spins": {"HfCp2Me": "doublet", "HfCp2Me⁺": "singlet", "HfCp2Me⁻": "singlet"}, "in_ωB97M-V_eV": {"adiabatic ionisation energy": 5.55, "adiabatic electron affinity": 0.09}}, {"species": "CH3", "name": "methyl radical", "spins": {"CH3": "doublet", "CH3⁺": "singlet", "CH3⁻": "singlet"}, "in_ωB97M-V_eV": {"adiabatic ionisation energy": 9.74, "adiabatic electron affinity": 0.05}}], "thresholds": [{"bond dissociation energy at 0 K": "HfCp2Me2 → HfCp2Me + CH3", "eV": {"ωB97M-V": 2.95, "PBE0-D3(BJ)": 2.8, "r²SCAN-D4": 2.68, "B2GP-PLYP-D3(BJ)": 2.91}, "agreement": "They agree on its sign, and span 0.27 eV (9% of ωB97M-V's).", "of_which_eV": {"zero-point": -0.2, "spin–orbit": 0.01}}, {"dissociative ionisation": "e⁻ + HfCp2Me2 → HfCp2Me⁺ + CH3 + 2 e⁻", "eV": {"ωB97M-V": 8.51, "PBE0-D3(BJ)": 8.39, "r²SCAN-D4": 8.37, "B2GP-PLYP-D3(BJ)": 8.47}, "agreement": "They agree on its sign, and span 0.14 eV (2% of ωB97M-V's).", "of_which_eV": {"zero-point": -0.17, "spin–orbit": 0.0}, "dissociation_energy_of_HfCp2Me2⁺_into_these_in_ωB97M-V_eV": 0.67}, {"dissociative ionisation": "e⁻ + HfCp2Me2 → HfCp2Me + CH3⁺ + 2 e⁻", "eV": {"ωB97M-V": 12.69, "PBE0-D3(BJ)": 12.79, "r²SCAN-D4": 12.83, "B2GP-PLYP-D3(BJ)": 12.68}, "agreement": "They agree on its sign, and span 0.15 eV (1% of ωB97M-V's).", "of_which_eV": {"zero-point": -0.16, "spin–orbit": 0.01}, "dissociation_energy_of_HfCp2Me2⁺_into_these_in_ωB97M-V_eV": 4.85}, {"dissociative attachment": "e⁻ + HfCp2Me2 → HfCp2Me⁻ + CH3", "eV": {"ωB97M-V": 2.86, "PBE0-D3(BJ)": 2.68, "r²SCAN-D4": 2.52, "B2GP-PLYP-D3(BJ)": 2.69}, "agreement": "They agree on its sign, and span 0.34 eV (12% of ωB97M-V's).", "of_which_eV": {"zero-point": -0.32, "spin–orbit": -0.01}, "dissociation_energy_of_HfCp2Me2⁻_into_these_in_ωB97M-V_eV": 2.72}, {"dissociative attachment": "e⁻ + HfCp2Me2 → HfCp2Me + CH3⁻", "eV": {"ωB97M-V": 2.9, "PBE0-D3(BJ)": 2.87, "r²SCAN-D4": 2.81, "B2GP-PLYP-D3(BJ)": 2.96}, "agreement": "They agree on its sign, and span 0.15 eV (5% of ωB97M-V's).", "of_which_eV": {"zero-point": -0.23, "spin–orbit": 0.01}, "dissociation_energy_of_HfCp2Me2⁻_into_these_in_ωB97M-V_eV": 2.76}, {"ion pair": "e⁻ + HfCp2Me2 → HfCp2Me⁺ + CH3⁻ + e⁻", "eV": {"ωB97M-V": 8.45, "PBE0-D3(BJ)": 8.46, "r²SCAN-D4": 8.5, "B2GP-PLYP-D3(BJ)": 8.52}, "agreement": "They agree on its sign, and span 0.07 eV (1% of ωB97M-V's).", "of_which_eV": {"zero-point": -0.2, "spin–orbit": 0.0}}]}], "notes": ["In ωB97M-V the lowest dissociative ionisation here is e⁻ + HfCp2Me2 → HfCp2Me⁺ + CH3 + 2 e⁻, at 8.51 eV. It's the lowest in the other methods too.", "In ωB97M-V the lowest dissociative attachment here is e⁻ + HfCp2Me2 → HfCpMe2 + Cp⁻, at 2.75 eV. Another is lower in r²SCAN-D4 and B2GP-PLYP-D3(BJ)."]}, "structures": [{"species": "HfCp2Me2", "spin": "singlet", "in_ωB97X-D3(BJ)": {"parts": [{"part": "Hf", "count": 1, "Hirshfeld_charge_e": 0.53}, {"part": "Cp", "count": 2, "distances_Å": {"Hf–C": [2.501, 2.508, 2.525, 2.527, 2.53]}, "Hirshfeld_charge_e": -0.03}, {"part": "Me", "count": 2, "distances_Å": {"Hf–C": 2.255}, "Hirshfeld_charge_e": -0.24}], "angles_degrees": {"C–Hf–C": [97], "C–Hf–Cp": [106], "Cp–Hf–Cp": [132]}, "zero_point_energy_eV": 6.566, "atoms_Å": "Hf 0.000 0.000 0.000; C -0.394 2.353 -0.771; C 0.909 2.345 -0.220; C 0.793 2.097 1.171; C -0.579 1.963 1.483; C -1.317 2.107 0.282; H -0.646 2.525 -1.817; H 1.840 2.483 -0.769; H 1.621 2.000 1.873; H -0.995 1.759 2.468; H -2.402 2.062 0.189; C 0.054 -1.555 -1.991; C -0.775 -0.459 -2.333; C -1.934 -0.515 -1.511; C -1.809 -1.635 -0.656; C -0.577 -2.273 -0.949; H 1.021 -1.788 -2.435; H -0.570 0.281 -3.106; H -2.774 0.179 -1.540; H -2.521 -1.942 0.109; H -0.174 -3.148 -0.440; C -0.334 -0.994 1.996; H 0.333 -0.558 2.761; H -1.367 -0.898 2.379; H -0.112 -2.074 1.943; C 2.198 -0.470 -0.175; H 2.660 -0.119 -1.115; H 2.769 -0.013 0.652; H 2.364 -1.561 -0.125"}}, {"species": "HfCp2Me2⁺", "spin": "doublet", "⟨S²⟩_in_ωB97M-V": 0.75, "starts_relaxed": {"by the learned potential": 28, "by DFT": 2}, "in_ωB97X-D3(BJ)": {"parts": [{"part": "Hf", "count": 1, "Hirshfeld_charge_e": 0.59, "Hirshfeld_spin": 0.14}, {"part": "Cp", "count": 1, "distances_Å": {"Hf–C": [2.448, 2.479, 2.481, 2.483, 2.484]}, "Hirshfeld_charge_e": 0.16, "Hirshfeld_spin": 0.01}, {"part": "Cp", "count": 1, "distances_Å": {"Hf–C": [2.447, 2.471, 2.474, 2.49, 2.495]}, "Hirshfeld_charge_e": 0.16, "Hirshfeld_spin": 0.03}, {"part": "Me", "count": 1, "distances_Å": {"Hf–C": 2.232}, "Hirshfeld_charge_e": -0.18, "Hirshfeld_spin": 0.0}, {"part": "Me", "count": 1, "distances_Å": {"Hf–C": 2.579}, "Hirshfeld_charge_e": 0.26, "Hirshfeld_spin": 0.81}], "angles_degrees": {"C–Hf–C": [89], "C–Hf–Cp": [102, 107, 108], "Cp–Hf–Cp": [134]}, "zero_point_energy_eV": 6.528, "atoms_Å": "Hf 0.000 0.000 0.000; C -0.075 2.279 -0.973; C 1.225 2.115 -0.445; C 1.112 1.996 0.973; C -0.258 2.090 1.313; C -0.999 2.233 0.109; H -0.328 2.418 -2.023; H 2.152 2.119 -1.020; H 1.938 1.891 1.677; H -0.674 2.049 2.318; H -2.081 2.346 0.034; C -1.761 -1.578 -0.729; C -0.536 -2.278 -0.851; C 0.235 -1.642 -1.864; C -0.507 -0.542 -2.356; C -1.741 -0.494 -1.647; H -2.569 -1.821 -0.039; H -0.247 -3.159 -0.278; H 1.213 -1.962 -2.225; H -0.196 0.133 -3.154; H -2.548 0.219 -1.814; C -0.666 -0.767 1.988; H -0.085 -0.360 2.834; H -1.717 -0.482 2.178; H -0.630 -1.867 2.050; C 2.311 -1.075 0.396; H 2.788 -0.369 -0.295; H 2.053 -0.752 1.415; H 2.447 -2.144 0.221"}}, {"species": "HfCp2Me2⁻", "spin": "doublet", "⟨S²⟩_in_ωB97M-V": 0.75, "starts_relaxed": {"by the learned potential": 28, "by DFT": 3}, "in_ωB97X-D3(BJ)": {"parts": [{"part": "Hf", "count": 1, "Hirshfeld_charge_e": 0.43, "Hirshfeld_spin": 0.48}, {"part": "Cp", "count": 2, "distances_Å": {"Hf–C": [2.448, 2.484, 2.484, 2.549, 2.55]}, "Hirshfeld_charge_e": -0.36, "Hirshfeld_spin": 0.22}, {"part": "Me", "count": 2, "distances_Å": {"Hf–C": 2.345}, "Hirshfeld_charge_e": -0.36, "Hirshfeld_spin": 0.04}], "angles_degrees": {"C–Hf–C": [83], "C–Hf–Cp": [106, 107], "Cp–Hf–Cp": [136]}, "zero_point_energy_eV": 6.432, "atoms_Å": "Hf 0.000 0.000 0.000; C -2.311 0.692 0.589; C -2.026 -0.537 1.264; C -1.017 -0.288 2.248; C -0.707 1.102 2.188; C -1.492 1.696 1.182; H -3.048 0.846 -0.200; H -2.536 -1.485 1.102; H -0.596 -1.010 2.946; H 0.059 1.605 2.776; H -1.434 2.736 0.862; C -0.621 -2.219 -0.826; C 0.709 -2.360 -0.317; C 1.570 -1.625 -1.183; C 0.792 -1.030 -2.193; C -0.574 -1.380 -1.983; H -1.507 -2.719 -0.438; H 1.018 -2.953 0.544; H 2.642 -1.490 -1.044; H 1.162 -0.357 -2.967; H -1.414 -1.095 -2.616; C 0.337 1.913 -1.314; H -0.479 2.135 -2.034; H 0.460 2.812 -0.679; H 1.272 1.831 -1.901; C 2.075 0.607 0.908; H 2.033 1.625 1.342; H 2.458 -0.068 1.701; H 2.852 0.651 0.118"}}], "notes_on_the_results": {"doubts": ["In ωB97M-V, HfCp2Me2⁺ at the neutral's structure slid away from the electronic state that it started in.", "HfCp2Me2⁻ holds its electron so weakly that more diffuse functions might bind it markedly more."]}, "run_times": ["ωB97X-D3(BJ) relaxations of a neutral species, with its vibrations, and its single points in four functionals and with spin–orbit coupling, and its ions at that structure, its Hartree–Fock orbitals and its dipole in small fields, in PySCF, 2 runs (25 to 29 atoms): 2,236 to 2,565 s each on 16 vCPUs (AMD EPYC).", "search over the ions' shapes, conformers and spins, with the learned potential OrbMol-v2, 5 runs (4 to 29 atoms): 24 to 639 s each on 4 vCPUs (AMD EPYC).", "ωB97X-D3(BJ) relaxations of a cation, with its vibrations, and its single points in four functionals and with spin–orbit coupling, in PySCF, 2 runs (25 to 29 atoms): 1,774 to 2,972 s each on 16 vCPUs (AMD EPYC).", "ωB97X-D3(BJ) relaxations of an anion, with its vibrations, and its single points in four functionals and with spin–orbit coupling, in PySCF, 2 runs (25 to 29 atoms): 1,875 to 4,005 s each on 16 vCPUs (AMD EPYC).", "ωB97X-D3(BJ) relaxations of a neutral species, with its vibrations, and its single points in four functionals and with spin–orbit coupling, and its ions at that structure, its Hartree–Fock orbitals and its dipole in small fields, in PySCF (19 atoms): 1,620 s on 8 vCPUs (AMD EPYC).", "ωB97X-D3(BJ) relaxations of a cation, with its vibrations, and its single points in four functionals and with spin–orbit coupling, in PySCF (19 atoms): 1,264 s on 8 vCPUs (AMD EPYC).", "ωB97X-D3(BJ) relaxations of an anion, with its vibrations, and its single points in four functionals and with spin–orbit coupling, in PySCF (19 atoms): 2,039 s on 8 vCPUs (AMD EPYC).", "ωB97X-D3(BJ) relaxations of a neutral species, with its vibrations, and its single points in four functionals and with spin–orbit coupling, and its ions at that structure, its Hartree–Fock orbitals and its dipole in small fields, in PySCF, 2 runs (4 to 10 atoms): 35 to 519 s each on 4 vCPUs (AMD EPYC).", "ωB97X-D3(BJ) relaxations of a cation, with its vibrations, and its single points in four functionals and with spin–orbit coupling, in PySCF, 2 runs (4 to 10 atoms): 17 to 537 s each on 4 vCPUs (AMD EPYC).", "ωB97X-D3(BJ) relaxations of an anion, with its vibrations, and its single points in four functionals and with spin–orbit coupling, in PySCF, 2 runs (4 to 10 atoms): 29 to 441 s each on 4 vCPUs (AMD EPYC)."]}